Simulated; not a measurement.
{"formula": "Sn2S3", "space_group": "Pnma", "property": "Seebeck coefficient against doping and temperature", "of": {"carriers": "electrons"}, "method": {"name": "Boltzmann equation at a constant relaxation time, on r²SCAN's bands with spin–orbit coupling and without rVV10", "program": "The DFT code and BoltzTraP2 26.3.1", "known_error": "In our tests on 18 doped crystals with gaps under 1 eV in r²SCAN, it missed 76 measured coefficients by 24 μV/K in the median, and nine in ten by under 100. Our checks add no k-points between the lines that a note describes, so a value can occasionally be off by several times what they show, above all where many bands cross near an edge, as in a supercell."}, "notes": ["Each mass is that of one parabolic band with as many electrons and the same conductivity or Seebeck coefficient. Those are of the electrons alone, and count the undoped crystal's own among them.", "The values without an axis are for grains of all orientations side by side.", "While one sign of carrier conducts, the coefficient depends on how the relaxation time changes with energy, and not on its length. The second set of values has scattering in proportion to the density of states, which in doped crystals missed measurements by more, nearly always falling short, and sometimes had the wrong sign.", "The highest power factor is sought among the dopings of 10¹⁷ to 10²¹ per cm³ that give the coefficient the carriers' own sign, and leave the Fermi level within 0.5 eV of the gap.", "Doping only moves the Fermi level in the static crystal's bands, which is crude at 10²¹ per cm³. Phonon drag and polarons are left out, and whether the crystal can be so doped or so heated isn't calculated."], "caution": "Some of these results are doubtful; see the notes after them.", "structure": {"cell": {"a": 8.974, "b": 3.758, "c": 14.084}, "sites": [["Sn", "4c", 0.0213, 0.25, 0.1682], ["Sn", "4c", 0.163, 0.25, 0.5517], ["S", "4c", 0.0199, 0.25, 0.3935], ["S", "4c", 0.1633, 0.25, 0.996], ["S", "4c", 0.2844, 0.25, 0.7122]], "relaxed_in": "r²SCAN+rVV10", "starting_structure": "a measured one from the Crystallography Open Database"}, "values": {"net_doping_per_cm3": [1e+18, 1e+19, 1e+20, 1e+21], "seebeck_coefficient_microvolt_per_K": {"300 K": [-613, -415, -221, -54], "600 K": [-676, -482, -284, -94], "900 K": [-284, -491, -316, -120]}, "seebeck_coefficient_with_scattering_by_density_of_states_microvolt_per_K": {"300 K": [-564, -368, -186, -46], "600 K": [-643, -454, -259, -78], "900 K": [-88, -449, -293, -99]}, "seebeck_coefficient_by_axis_microvolt_per_K": {"a": {"300 K": [-605, -407, -218, -65], "600 K": [-670, -491, -294, -108], "900 K": [144, -440, -328, -132]}, "b": {"300 K": [-639, -440, -239, -59], "600 K": [-690, -495, -296, -101], "900 K": [-346, -506, -327, -128]}, "c": {"300 K": [-594, -396, -205, -45], "600 K": [-662, -466, -268, -81], "900 K": [-520, -491, -300, -102]}}, "conductivity_over_relaxation_time_1e18_per_ohm_m_s": {"300 K": [0.042, 0.42, 4.2, 38], "600 K": [0.04, 0.4, 4.0, 36], "900 K": [0.11, 0.38, 3.6, 32]}, "conductivity_over_relaxation_time_by_axis_1e18_per_ohm_m_s": {"a": {"300 K": [0.015, 0.15, 1.5, 15], "600 K": [0.015, 0.14, 1.4, 14], "900 K": [0.077, 0.15, 1.4, 13]}, "b": {"300 K": [0.049, 0.49, 5.3, 57], "600 K": [0.054, 0.54, 5.5, 53], "900 K": [0.15, 0.54, 5.2, 49]}, "c": {"300 K": [0.062, 0.62, 5.9, 44], "600 K": [0.051, 0.51, 5.0, 40], "900 K": [0.1, 0.44, 4.2, 34]}}, "undoped_seebeck_coefficient_microvolt_per_K": {"600 K": -186, "900 K": -127}, "undoped_seebeck_coefficient_with_scattering_by_density_of_states_microvolt_per_K": {"600 K": 109, "900 K": 80}, "undoped_seebeck_coefficient_by_axis_microvolt_per_K": {"a": {"600 K": 428, "900 K": 293}, "b": {"600 K": -295, "900 K": -200}, "c": {"600 K": -632, "900 K": -466}}, "undoped_conductivity_over_relaxation_time_1e18_per_ohm_m_s": {"600 K": 0.004, "900 K": 0.098}, "undoped_conductivity_over_relaxation_time_by_axis_1e18_per_ohm_m_s": {"a": {"600 K": 0.0035, "900 K": 0.087}, "b": {"600 K": 0.0049, "900 K": 0.13}, "c": {"600 K": 0.0036, "900 K": 0.08}}, "undoped_carriers_of_each_sign_per_cm3": {"600 K": 5.9e+16, "900 K": 1.6e+18}, "fermi_level_above_the_conduction_band_bottom_eV": {"300 K": [-0.12, -0.05, 0.01, 0.15], "600 K": [-0.29, -0.17, -0.04, 0.14], "900 K": [-0.42, -0.3, -0.11, 0.12]}, "conductivity_mass_in_electron_masses": {"300 K": [0.67, 0.67, 0.67, 0.73], "600 K": [0.71, 0.71, 0.71, 0.79], "900 K": [0.77, 0.78, 0.78, 0.88]}, "seebeck_mass_in_electron_masses": {"300 K": [2.5, 2.5, 2.5, 1.8], "600 K": [2.1, 2.1, 2.1, 1.7], "900 K": [1.8, 1.8, 1.8, 1.5]}, "highest_power_factor_over_relaxation_time_1e10_W_per_m_K2_s": {"300 K": 23, "600 K": 43, "900 K": 55}, "doping_at_that_power_factor_per_cm3": {"300 K": 2e+20, "600 K": 4e+20, "900 K": 5e+20}, "seebeck_coefficient_at_that_power_factor_microvolt_per_K": {"300 K": -159, "600 K": -174, "900 K": -182}, "gap_of_these_bands_eV": 0.83}, "ground_state": {"method": "r²SCAN+rVV10", "program": "dft", "energy_above_hull_meV_per_atom": 0, "magnetic_order": "none"}, "notes_on_the_results": {"notes": ["The undoped crystal's own electrons and holes change the coefficient by 10 μV/K or more up to 10¹⁹ per cm³ at 900 K, and the second set's often at heavier doping and lower temperature too. Those values hang on the gap, and on giving electrons and holes the same relaxation time. r²SCAN usually makes a gap too narrow. HSE06 gives these bands a gap of 1.23 eV.", "The bands have a gap of 0.83 eV, against a gap of 0.84 eV without spin–orbit coupling.", "The sums count the calculated bands' states within 1.2 eV of the band edges, with BoltzTraP2's limit on the Fermi function's argument (fd._FD_XMAX) set to 60. For the second set, our script finds the mean squared velocity at each energy in bins of 0.005 meV, on up to eight randomly shifted k-meshes.", "BoltzTraP2 interpolated the bands from 909 k-points that symmetry leaves distinct, and misses further points near the edges by about 1 meV. The crystal's lattice planes lie up to 14.1 Å apart, so each k-point near a band edge was put on a line of 16 across the zone, at right angles to those planes. As a check, the sums were repeated with lines of half as many, and with a Fourier series that is smoother from one line to the next, each time with other random shifts. That changes the given tables of Seebeck coefficients and conductivities by 2% or less, with a coefficient's size taken as at least 86 μV/K and at most 500.", "The undoped values hang on the gap, and the coefficient above all on the assumption that electrons and holes have the same relaxation time. At 600 and 900 K the two sets disagree even in its sign, so the bands alone don't settle it. At 600 K they hold only for a perfect crystal, since a real one's defects can outnumber so few carriers. At 300 K so few carriers cross the gap that they aren't given.", "The remaining notes are on the crystal's structure and ground state.", "At its size, the gap in r²SCAN+rVV10 is typically 20 to 40% too narrow, by our tests, and can be under half the real one."]}, "run_times": {"this_property": ["r²SCAN single point, 2 runs (20 atoms): 13 s (20 k-points) and 23 s (84 k-points) on 4 vCPUs (AMD EPYC).", "r²SCAN single point with band energies, 3 runs (20 atoms, 48 k-points): from 8 s (bands at 18 k-points) to 13 s (bands at 75 k-points) on 16 vCPUs (AMD EPYC), summing to 31 s.", "r²SCAN single point with band energies (20 atoms, 48 k-points, bands at 5 k-points): 23 s on 4 vCPUs (AMD EPYC).", "r²SCAN+SOC single point with band energies, 6 runs (20 atoms, 42 k-points): from 29 s (bands at 24 k-points) to 5.5 min (bands at 207 k-points) on 16 vCPUs, summing to 18 min.", "BoltzTraP2, band interpolation and Boltzmann transport, 3 runs (20 atoms, 9 bands): from 7 s (476 irreducible k-points) to 16 s (909 irreducible k-points) on 4 vCPUs (AMD EPYC), summing to 39 s.", "Together these used 5.0 vCPU-hours."]}}